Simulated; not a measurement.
{"formula": "C6H34B20N2O2", "space_group": "P-1", "property": "spin–orbit splittings at the band edges", "method": {"name": "r²SCAN with spin–orbit coupling", "program": "dft", "known_error": "In our tests on 11 semiconductors with no atom heavier than tellurium, r²SCAN's split-off energies were typically 5% under the measured ones (in Carrier and Wei, arXiv:cond-mat/0403409), while its gaps are usually too narrow, and its spin splittings have had only one test against measurement (Sakano et al., arXiv:1205.3005)."}, "notes": ["The bands, and so the gap, were made self-consistent with spin–orbit coupling, with no atom moved.", "The crystal has an inversion, which with time reversal keeps every level twofold, so no band's spins are split.", "Coordinates of k are in the reciprocal axes of the conventional cell.", "The remaining notes are on the crystal's structure and ground state.", "In a crystal of molecules, the gap in r²SCAN+rVV10 was typically 35 to 45% narrower than by G₀W₀ in our tests."], "values": {"r²SCAN_gap_without_the_coupling_eV": 3.23, "r²SCAN_gap_with_the_coupling_eV": 3.23, "valence_top_at": "zone-boundary point k = (0, 0.5, 0)", "conduction_bottom_at": "near k = (−0.42, 0.08, 0.17)", "valence_spin_splitting_meV": 0, "valence_spin_splitting_coefficient_α_eV_Å": 0, "conduction_spin_splitting_meV": 0, "conduction_spin_splitting_coefficient_α_eV_Å": 0}, "structure": {"cell": {"a": 6.846, "b": 8.328, "c": 10.349, "alpha": 75.98, "beta": 86.15, "gamma": 76.45}, "sites": [["C", "2i", 0.0159, 0.2088, 0.1836], ["C", "2i", 0.1244, 0.8092, 0.9132], ["C", "2i", 0.1454, 0.3334, 0.1353], ["H", "2i", -0.0175, 0.2364, 0.5499], ["H", "2i", 0.0358, 0.8614, 0.9917], ["H", "2i", 0.0535, 0.4598, 0.1373], ["H", "2i", 0.0912, 0.5587, 0.6169], ["H", "2i", 0.106, 0.0441, 0.6149], ["H", "2i", 0.1103, 0.2475, 0.8274], ["H", "2i", 0.1445, 0.1376, 0.4561], ["H", "2i", 0.2119, 0.6847, 0.9635], ["H", "2i", 0.1957, 0.3348, 0.0327], ["H", "2i", 0.1906, 0.7642, 0.2883], ["H", "2i", 0.2245, 0.8906, 0.8656], ["H", "2i", 0.2736, 0.3067, 0.1999], ["H", "2i", 0.2695, 0.422, 0.3752], ["H", "2i", 0.3516, 0.8473, 0.5223], ["H", "2i", 0.4144, 0.5281, 0.8036], ["H", "2i", 0.4625, 0.8466, 0.0512], ["H", "2i", 0.4979, 0.0427, 0.2653], ["B", "2i", 0.2352, 0.4447, 0.6275], ["B", "2i", 0.2588, 0.2663, 0.764], ["B", "2i", 0.2791, 0.2357, 0.5976], ["B", "2i", 0.3495, 0.3964, 0.4786], ["B", "2i", 0.366, 0.747, 0.3025], ["B", "2i", 0.4148, 0.4154, 0.7509], ["B", "2i", 0.461, 0.7815, 0.4463], ["B", "2i", 0.4717, 0.1083, 0.7131], ["B", "2i", 0.4894, 0.2089, 0.836], ["B", "2i", 0.4977, 0.5612, 0.4206], ["O", "2i", 0.0236, 0.1256, 0.2994], ["N", "2i", 0.1216, 0.1571, 0.5511]], "relaxed_in": "r²SCAN+rVV10", "starting_structure": "a measured one from the Crystallography Open Database"}, "ground_state": {"method": "r²SCAN+rVV10", "program": "dft", "energy_above_hull_meV_per_atom": 183, "magnetic_order": "none"}, "notes_on_the_results": {"notes": ["Without the coupling, neither edge is a threefold level that lies clear of the other bands, so no split-off energy is given.", "The remaining notes are on the crystal's structure and ground state.", "Its volume ends 8% smaller than in the measured structure from which it began. The calculation leaves out thermal and zero-point expansion."]}, "run_times": {"this_property": ["r²SCAN single point, 2 runs (64 atoms): 7 s (18 k-points) and 18 s (72 k-points) on 16 vCPUs (AMD EPYC).", "r²SCAN single point with band energies, 2 runs (64 atoms, 18 k-points): 15 s (bands at 44 k-points) and 24 s (bands at 81 k-points) on 16 vCPUs (AMD EPYC).", "r²SCAN+SOC single point with band energies (64 atoms, 18 k-points, with a search for the band edges over many further k-points): 38 s on 16 vCPUs (AMD EPYC).", "Together these used 27 vCPU-minutes."]}}